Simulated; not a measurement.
{"material": "amorphous SiO₂/largely crystalline HfO₂ with an oxide layer of Mo, at 3.6×10¹⁴ cations/cm²", "family": "thinner and thicker dipole layers between amorphous silica and largely crystalline hafnia", "design": {"dopant": "Mo", "codopant": null, "share": 50, "cations": 4}, "added_cations_1e14_per_cm2": {"Mo": 3.63}, "method": "Learned potentials made this structure. NEP89 quenched the two films, and PET-MAD relaxed them, and then, with every mass set to 25 u, melted the middle of the stack at 5000 K, held it at 3200 K for 4.5 ps, cooled it to 1400 K in 9 ps and then to 100 K, and relaxed it. r²SCAN at 500 eV (PAW, Γ point, dipole correction) then relaxed it for up to 12 steps, towards 0.12 eV/Å. Atoms tagged 0 stayed where the potentials put them, and those tagged 2 moved as one body. The undoped stacks' and crystalline oxides' values were calculated beforehand in the DFT code, with the same PAW files. A threshold shift is the vacuum step of a blank, which is the same stack with a layer of HfO₂, less this stack's. The blank's layer has as many cations as this one. What HSE06 adds to the blank is taken from a blank with eight. No cell was tested for whether bonds still join the silica to the hafnia.", "check_against_measurements": "At this dose the method failed its check. With La, Al and Y, mean shifts from the blank were 0.165 V off, where predicting no shift gives 0.166, though the three came out in the measured order. From the stack with no layer, which wasn't the check's zero, they were 0.05 V off. The measured values were interpolated or scaled from other doses, and the other elements and quantities are unchecked at this one. No measured shift was compared for Mo.", "limits": "There is no silicon channel, gate metal or fixed charge, and the layer was put at the interface by hand. The potentials have no explicit long-range electrostatics. PET-MAD's energies favour large dipoles more than r²SCAN's do, so it probably exaggerates differences between layers. The slab's free faces can set its gap. The melt's height is fixed by an assumed volume for each oxide, which the added thickness mostly repeats.", "note": "This is one small glass. Its step scatters from glass to glass by 0.6 to 1.2 V, depending on the layer, so only the mean of many is a prediction. A state's shares are as the DFT code divides it among the atoms, and another division would give other shares.", "zero_of_the_shifts": "The blank only adds HfO₂ to HfO₂, which should shift nothing, yet its vacuum step lies 0.21 ± 0.05 V from that of the stack with no layer, for an unknown cause. So the zero of these shifts is unsure by about that much, and those from the blank were mostly more negative than the measured ones. This layer's mean shift is negative from the blank and positive from the stack with no layer, so the calculation doesn't show which way it moves a threshold.", "r2SCAN": {"vacuum_step_hafnia_less_silica_eV": -0.11, "slab_gap_eV": 1.071, "highest_filled_state_shares": {"O": 0.96, "Si": 0.0, "Hf": 0.04, "Mo": 0.0}, "lowest_empty_state_shares": {"O": 0.37, "Si": 0.03, "Hf": 0.0, "Mo": 0.6}, "threshold_shift_V": -1.623, "largest_force_left_eV_per_angstrom": 0.963, "dopants": {"Mo": {"effective_coordination_number": 4.04, "oxygen_bond_angstrom": 1.785, "share_of_its_oxygens_on_Si": 0.29, "share_of_its_oxygens_on_Hf": 0.53}}, "Si_O_Si_bridges": 43, "oxygens_on_one_Si": 10, "O_O_bonds": 0}, "structure_from_the_learned_potentials": {"cell_angstrom": [10.5, 10.5, 29.0], "elements": "O O O O Si O O Si Si Si O O Si O O O O Si Si O O O O O Si Si O Si O O O O O Si Si Si O Si Si Si Si O O O O O O Si O O O O O O O O O O Si Si Si O O Si O O Si O O O Si O O O O O Hf O O Hf O O O O Hf O O O O O O O Hf O Hf O Hf O O Hf O O Hf Hf Hf Hf O Hf Hf O O Hf O O Hf O O O O O O Hf Hf O Hf O O O O O Hf Hf Hf O O Hf O Hf O O Hf O O O O O O Mo O Mo Mo O O O O Mo O O O O", "tags": "1011010000011000100100010110010101111111100011011001010111101110100100012111122221221221111122111222111211122112121221212111211212122222122112221111111111111111", "positions_angstrom": [[1.814, 5.954, 10.632], [8.428, 9.501, 7.587], [1.273, 2.512, 9.746], [0.349, 6.182, 12.766], [6.46, 1.243, 6.111], [8.868, 7.643, 12.071], [7.334, 5.438, 5.828], [0.918, 10.482, 6.625], [5.293, 10.36, 8.356], [8.407, 6.592, 6.286], [3.147, 2.494, 6.194], [0.543, 1.386, 16.314], [5.022, 10.183, 11.547], [2.041, 4.934, 6.164], [6.105, 4.55, 8.078], [6.341, 0.931, 7.703], [5.111, 10.256, 9.941], [0.314, 2.493, 8.438], [7.405, 8.448, 8.283], [9.911, 10.332, 9.983], [0.814, 1.424, 7.348], [8.409, 8.034, 5.456], [5.873, 8.886, 7.894], [4.653, 5.261, 10.313], [0.693, 5.272, 7.032], [5.441, 2.62, 11.604], [6.784, 3.173, 12.329], [3.574, 0.929, 6.239], [9.287, 2.164, 8.831], [5.368, 2.797, 9.962], [3.861, 0.274, 7.715], [1.968, 9.807, 10.212], [2.281, 0.068, 5.727], [0.648, 9.404, 9.411], [1.655, 5.376, 12.134], [9.389, 6.114, 11.918], [4.23, 3.522, 12.18], [0.58, 6.422, 9.73], [9.147, 1.283, 10.21], [6.104, 0.264, 15.94], [2.1, 10.048, 11.831], [7.872, 6.982, 7.778], [10.147, 10.115, 5.676], [5.003, 0.852, 5.441], [5.235, 1.144, 12.125], [0.148, 7.955, 9.849], [0.218, 3.897, 7.697], [6.997, 4.556, 13.163], [10.332, 9.56, 15.351], [9.927, 5.966, 6.261], [1.153, 6.205, 8.26], [5.8, 5.585, 12.694], [7.592, 0.254, 5.45], [3.643, 9.62, 12.102], [3.555, 4.084, 8.205], [9.887, 2.071, 11.42], [3.129, 5.732, 12.692], [8.413, 5.071, 12.585], [0.996, 2.394, 11.368], [6.264, 4.364, 6.446], [4.44, 5.118, 11.945], [7.725, 0.685, 10.719], [9.77, 5.67, 10.388], [4.898, 4.13, 9.118], [2.837, 9.636, 16.535], [6.743, 2.852, 5.996], [3.355, 4.049, 6.579], [1.829, 1.161, 11.987], [0.94, 9.397, 7.829], [4.732, 4.597, 5.89], [8.635, 9.6, 5.978], [7.632, 8.489, 9.873], [4.567, 9.615, 21.744], [8.821, 9.828, 17.966], [0.224, 7.62, 18.754], [6.426, 0.242, 19.421], [9.343, 2.731, 19.039], [7.336, 0.869, 23.503], [2.038, 9.613, 21.538], [0.796, 2.615, 23.126], [7.335, 7.871, 23.515], [3.099, 2.015, 17.276], [7.335, 4.364, 23.51], [4.892, 4.369, 23.552], [6.785, 3.533, 16.866], [4.892, 7.863, 23.555], [4.571, 2.617, 21.739], [8.587, 8.016, 19.922], [9.184, 0.93, 19.955], [3.843, 4.354, 19.855], [0.758, 2.693, 18.974], [5.95, 9.571, 17.08], [6.041, 2.616, 23.132], [9.814, 9.615, 21.746], [2.063, 8.251, 18.04], [6.624, 3.144, 18.801], [5.785, 1.909, 19.971], [4.894, 0.868, 23.555], [7.287, 6.124, 21.554], [6.039, 9.615, 23.136], [8.973, 9.911, 12.875], [3.106, 7.468, 19.498], [9.228, 0.39, 16.375], [0.79, 6.116, 23.128], [2.676, 2.876, 19.074], [10.083, 9.548, 19.499], [2.712, 1.219, 14.628], [3.452, 7.866, 22.023], [6.035, 6.116, 23.136], [3.805, 1.374, 19.808], [5.618, 5.149, 17.211], [8.7, 7.867, 22.037], [3.926, 7.424, 17.092], [7.285, 9.617, 21.55], [4.486, 6.071, 18.673], [4.57, 6.118, 21.736], [10.148, 4.369, 23.557], [5.845, 1.807, 16.326], [2.089, 7.869, 23.502], [5.814, 7.363, 19.289], [9.816, 6.119, 21.742], [9.091, 6.257, 18.737], [6.916, 8.894, 18.785], [1.252, 10.009, 18.606], [3.456, 4.367, 22.02], [2.804, 4.688, 17.607], [6.302, 9.295, 12.109], [2.042, 2.618, 21.538], [1.059, 4.354, 15.273], [2.089, 4.363, 23.495], [10.138, 8.415, 13.846], [3.457, 0.866, 22.021], [8.703, 4.368, 22.035], [10.149, 0.867, 23.555], [9.818, 2.619, 21.743], [0.794, 9.613, 23.127], [7.89, 7.428, 17.532], [8.706, 0.867, 22.032], [2.089, 0.864, 23.491], [1.426, 7.01, 16.374], [7.527, 6.384, 15.867], [2.039, 6.122, 21.542], [10.146, 7.864, 23.559], [7.291, 2.622, 21.548], [8.26, 4.99, 17.154], [5.895, 7.4, 15.158], [8.987, 7.05, 14.782], [1.356, 5.255, 16.684], [1.301, 3.794, 12.108], [8.018, 9.414, 11.47], [4.46, 8.396, 15.565], [8.627, 2.236, 17.227], [0.085, 5.07, 17.917], [7.601, 0.201, 15.312], [4.998, 10.103, 14.899], [2.246, 0.868, 16.197], [8.848, 4.51, 19.868], [3.332, 7.944, 14.414], [7.055, 4.497, 14.782], [1.138, 9.108, 12.682]]}, "structure_after_r2SCAN": {"cell_angstrom": [10.5, 10.5, 29.0], "elements": "O O O O Si O O Si Si Si O O Si O O O O Si Si O O O O O Si Si O Si O O O O O Si Si Si O Si Si Si Si O O O O O O Si O O O O O O O O O O Si Si Si O O Si O O Si O O O Si O O O O O Hf O O Hf O O O O Hf O O O O O O O Hf O Hf O Hf O O Hf O O Hf Hf Hf Hf O Hf Hf O O Hf O O Hf O O O O O O Hf Hf O Hf O O O O O Hf Hf Hf O O Hf O Hf O O Hf O O O O O O Mo O Mo Mo O O O O Mo O O O O", "tags": "1011010000011000100100010110010101111111100011011001010111101110100100012111122221221221111122111222111211122112121221212111211212122222122112221111111111111111", "positions_angstrom": [[1.862, 5.904, 10.608], [8.428, 9.501, 7.587], [1.28, 2.55, 9.742], [0.386, 6.287, 12.694], [6.46, 1.243, 6.111], [8.723, 7.639, 11.91], [7.334, 5.438, 5.828], [0.918, 10.482, 6.625], [5.293, 10.36, 8.356], [8.407, 6.592, 6.286], [3.147, 2.494, 6.194], [0.583, 1.917, 15.876], [5.055, 10.264, 11.545], [2.041, 4.934, 6.164], [6.105, 4.55, 8.078], [6.341, 0.931, 7.703], [5.142, 10.294, 9.943], [0.314, 2.493, 8.438], [7.405, 8.448, 8.283], [10.024, 10.379, 9.934], [0.814, 1.424, 7.348], [8.409, 8.034, 5.456], [5.873, 8.886, 7.894], [4.634, 5.29, 10.272], [0.693, 5.272, 7.032], [5.491, 2.712, 11.63], [6.812, 3.303, 12.365], [3.574, 0.929, 6.239], [9.287, 2.164, 8.831], [5.397, 2.834, 9.984], [3.861, 0.274, 7.715], [2.047, 9.859, 10.203], [2.281, 0.068, 5.727], [0.73, 9.426, 9.421], [1.678, 5.412, 12.14], [9.434, 6.188, 11.882], [4.271, 3.606, 12.191], [0.633, 6.433, 9.737], [9.206, 1.263, 10.21], [6.124, 0.806, 15.718], [2.122, 10.138, 11.818], [7.872, 6.982, 7.778], [10.147, 10.115, 5.676], [5.003, 0.852, 5.441], [5.367, 1.212, 12.098], [0.27, 7.979, 9.909], [0.218, 3.897, 7.697], [7.016, 4.737, 13.115], [10.325, 9.95, 15.411], [9.927, 5.966, 6.261], [1.153, 6.205, 8.26], [5.829, 5.733, 12.576], [7.592, 0.254, 5.45], [3.67, 9.754, 12.106], [3.555, 4.084, 8.205], [9.911, 2.086, 11.421], [3.152, 5.814, 12.685], [8.474, 5.152, 12.58], [1.009, 2.447, 11.365], [6.264, 4.364, 6.446], [4.448, 5.201, 11.907], [7.834, 0.591, 10.764], [9.804, 5.704, 10.362], [4.898, 4.13, 9.118], [2.857, 10.367, 16.263], [6.743, 2.852, 5.996], [3.355, 4.049, 6.579], [1.872, 1.244, 11.99], [0.94, 9.397, 7.829], [4.732, 4.597, 5.89], [8.635, 9.6, 5.978], [7.615, 8.577, 9.862], [4.555, 10.26, 21.551], [8.799, 10.48, 17.761], [0.226, 8.289, 18.441], [6.357, 0.821, 19.194], [9.2, 3.366, 18.834], [7.324, 1.514, 23.311], [2.026, 10.258, 21.345], [0.784, 3.26, 22.934], [7.323, 8.516, 23.323], [2.99, 2.776, 17.228], [7.323, 5.009, 23.317], [4.88, 5.014, 23.36], [6.719, 4.049, 16.721], [4.88, 8.508, 23.362], [4.559, 3.262, 21.546], [8.608, 8.651, 19.706], [9.147, 1.56, 19.756], [3.712, 4.977, 19.611], [0.618, 3.389, 18.722], [5.977, 10.108, 16.841], [6.028, 3.261, 22.94], [9.802, 10.26, 21.554], [2.023, 8.977, 17.78], [6.715, 3.677, 18.678], [5.767, 2.475, 19.807], [4.882, 1.513, 23.362], [7.275, 6.769, 21.362], [6.027, 10.26, 22.943], [8.962, 9.843, 12.912], [3.033, 8.156, 19.233], [9.238, 1.011, 16.153], [0.778, 6.761, 22.936], [2.526, 3.431, 19.093], [10.053, 10.205, 19.301], [3.001, 2.122, 14.534], [3.44, 8.511, 21.831], [6.023, 6.762, 22.943], [3.76, 1.954, 19.67], [5.611, 5.741, 17.043], [8.688, 8.512, 21.844], [3.859, 8.09, 16.873], [7.273, 10.262, 21.358], [4.386, 6.718, 18.454], [4.557, 6.763, 21.543], [10.136, 5.014, 23.364], [5.787, 2.316, 16.181], [2.077, 8.514, 23.309], [5.759, 7.994, 19.037], [9.804, 6.764, 21.55], [9.131, 6.874, 18.544], [6.91, 9.491, 18.579], [1.24, 10.697, 18.431], [3.443, 5.012, 21.828], [2.807, 5.61, 17.266], [6.272, 9.297, 12.152], [2.03, 3.263, 21.345], [1.159, 4.874, 15.034], [2.077, 5.008, 23.302], [10.457, 8.582, 14.187], [3.445, 1.511, 21.828], [8.691, 5.013, 21.843], [10.137, 1.512, 23.363], [9.806, 3.264, 21.55], [0.782, 10.258, 22.935], [7.901, 7.997, 17.332], [8.694, 1.512, 21.84], [2.077, 1.509, 23.299], [1.266, 7.729, 15.787], [7.462, 6.845, 15.788], [2.027, 6.767, 21.349], [10.134, 8.509, 23.367], [7.279, 3.267, 21.356], [8.212, 5.494, 17.088], [5.896, 7.915, 14.989], [8.989, 7.356, 14.667], [1.36, 5.967, 16.316], [1.304, 3.836, 12.124], [7.987, 9.346, 11.568], [4.486, 8.954, 15.343], [8.601, 2.809, 16.99], [0.092, 5.798, 17.53], [7.62, 0.806, 15.083], [5.046, 10.632, 14.652], [2.349, 1.636, 15.993], [8.894, 5.168, 19.688], [3.359, 8.431, 14.225], [7.034, 4.846, 14.728], [1.129, 9.251, 12.688]]}, "run_times": ["melt and quench of 2 cells with the learned potential PET-MAD, 64 runs (160 atoms): 2,015 to 5,347 s each on 4 vCPUs (AMD EPYC, Intel Xeon).", "r²SCAN relaxation, 128 runs (160 atoms): 120 to 696 s each on 16 vCPUs (AMD EPYC, Intel Xeon).", "HSE06 single point, 4 runs (160 atoms): 704 to 788 s each on 16 vCPUs (AMD EPYC, Intel Xeon)."]}